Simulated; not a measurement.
{"formula": "Cs2Ba3Cu2Sb2S10", "space_group": "C2/m", "property": "band gap under pressure", "method": {"name": "r²SCAN+rVV10, from cells of slightly less and more volume with the shape and atoms relaxed, at 0 K", "program": "dft", "known_error": "In our tests of r²SCAN on nine mostly stiff crystals without moments, the gap's dE/d ln V was on average 1.0 eV from the measured one and its dE/dP 7 meV per GPa, though a soft crystal's error per GPa can be many times that."}, "notes": ["The slopes leave out spin–orbit coupling, which can change them.", "The remaining notes are on the crystal's structure and ground state.", "r²SCAN+rVV10 puts Cu's and Ag's filled d levels too high, so such a compound's gap is typically 0.6 to 1.1 eV too narrow, and can close."], "caution": "Some of these results are doubtful; see the notes after them.", "structure": {"cell": {"a": 16.109, "b": 7.41, "c": 9.362, "beta": 116.67}, "sites": [["Cs", "4i", 0.2888, 0, 0.0665], ["Ba", "2a", 0, 0, 0], ["Ba", "4i", 0.1655, 0, 0.5117], ["Cu", "4h", 0, 0.2923, 0.5], ["Sb", "4i", 0.4336, 0, 0.7772], ["S", "4i", 0.3844, 0, 0.4906], ["S", "8j", 0.063, 0.1448, 0.7359], ["S", "8j", 0.1677, 0.2554, 0.2267]], "relaxed_in": "r²SCAN+rVV10", "starting_structure": "a calculated one from the Open Quantum Materials Database"}, "values": {"gap_slope_with_pressure_meV_per_GPa": -26.7, "gap_slope_with_log_volume_eV": 0.94, "least_direct_gap_slope_with_log_volume_eV": 0.99, "hydrostatic_bulk_modulus_GPa": 35.1}, "ground_state": {"method": "r²SCAN+rVV10", "program": "dft", "energy_above_hull_meV_per_atom": 0, "band_gap_eV": 1.55, "band_gap_with_spin_orbit_eV": 1.54, "magnetic_order": "none"}, "notes_on_the_results": {"notes": ["With 2% less and more volume (steps of 0.02 in ln V), and the shape and atoms relaxed, the pressure changes by +0.74 and −0.66 GPa, which is a bulk modulus of 35.1 GPa. Each 1% of volume changes a by 0.40%, b by 0.31% and c by 0.23%, and the angles too.", "The r²SCAN+rVV10 gap changes by −20 meV when squeezed and by +17 meV when stretched, so dE/d ln V is 0.94 eV and dE/dP is −26.7 meV per GPa.", "The least direct gap changes by −21 meV when squeezed and by +18 meV when stretched, so its dE/d ln V is 0.99 eV and its dE/dP is −28.1 meV per GPa.", "A slope of under 1 eV in the volume is within the method's error, so even its sign is unsure."]}, "run_times": {"this_property": ["r²SCAN+rVV10 relaxation in a fixed cell, 9 runs (19 atoms, 100 k-points): from 22 s (3 steps) to 43 s (5 steps) on 16 vCPUs (AMD EPYC), summing to 4.5 min.", "r²SCAN+rVV10 single point with band energies, 3 runs (19 atoms): from 10 s (3×3×3 k-mesh, bands at 31 k-points) to 12 s (3×3×3 k-mesh, bands at 37 k-points) on 16 vCPUs (AMD EPYC), summing to 32 s.", "Together these used 81 vCPU-minutes."]}}